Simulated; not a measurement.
{"formula": "Ti3Ru4Al", "space_group": "Pmmm", "property": "Mössbauer parameters", "of": {"nucleus": "99Ru"}, "method": {"name": "r²SCAN", "program": "dft", "known_error": "In our tests its isomer shifts missed 11 measured ones by 0.06 mm/s on average, of a range of 1.9."}, "notes": ["The parameters are for atoms at rest. Velocities are for the γ ray of 89.4 keV. The coupling is eQVzz, for the excited level's tabulated quadrupole moment Q of +231 mb (Stone, IAEA, INDC(NDS)-0833, 2021). A site's number counts its element's sites in the structure's order.", "The isomer shift is against Ru metal, from the density at the nucleus by a straight line that is fitted to the measured shifts of 11 sites. Four of those are complex ions, which we calculated in salts of our own choice. We haven't compared this nucleus's calculated couplings with measured ones.", "Where the asymmetry is near 1, the signs and Vzz's axis say little."], "structure": {"cell": {"a": 3.055, "b": 4.293, "c": 8.61}, "sites": [["Ti", "1a", 0, 0, 0], ["Ti", "2r", 0, 0.5, 0.2573], ["Ru", "1f", 0.5, 0.5, 0], ["Ru", "1h", 0.5, 0.5, 0.5], ["Ru", "2s", 0.5, 0, 0.2488], ["Al", "1c", 0, 0, 0.5]], "relaxed_in": "r²SCAN", "starting_structure": "a calculated one from the Alexandria database"}, "values": {"sites": {"Ru1": {"isomer_shift_mm_per_s": 0.03, "quadrupole_coupling_mm_per_s": -0.16, "Vzz_1e21_V_per_m2": -2.04, "asymmetry": 0.87, "Vzz_axis": "along c"}, "Ru2": {"isomer_shift_mm_per_s": -0.21, "quadrupole_coupling_mm_per_s": -0.42, "Vzz_1e21_V_per_m2": -5.39, "asymmetry": 0.4, "Vzz_axis": "along b"}, "Ru3": {"isomer_shift_mm_per_s": -0.09, "quadrupole_coupling_mm_per_s": -0.21, "Vzz_1e21_V_per_m2": -2.75, "asymmetry": 0.04, "Vzz_axis": "along c"}}, "mean_isomer_shift_mm_per_s": -0.09}, "ground_state": {"method": "r²SCAN", "program": "dft", "energy_above_hull_meV_per_atom": 15, "magnetic_order": "none"}, "notes_on_the_results": {"notes": ["By Löwdin's projections, Ru1's d orbitals hold 7.42 electrons, and dxy + dx²−y² − (dxz + dyz)/2 − dz² is 0.00, with z along the axis of Vzz; Ru2's d orbitals hold 7.54 electrons, and dxy + dx²−y² − (dxz + dyz)/2 − dz² is −0.08, with z along the axis of Vzz; Ru3's d orbitals hold 7.48 electrons, and dxy + dx²−y² − (dxz + dyz)/2 − dz² is −0.04, with z along the axis of Vzz. These counts move charge from anions to cations, so they compare only between sites with like neighbours, and to about 0.03 electron. A positive imbalance makes Vzz more positive, but uneven p orbitals, which aren't counted, often outweigh it.", "The remaining notes are on the crystal's structure and ground state.", "The crystal lies 15 meV per atom above another structure of this formula, one built by analogy with a form of Ru₄AlSi₃, in space group I4/mmm."]}, "run_times": {"this_property": ["r²SCAN single point with electric field gradients, 2 runs (8 atoms): 14 s (1,632 k-points) and 19 s (3,458 k-points) on 16 vCPUs (AMD EPYC).", "r²SCAN single point (8 atoms, 704 k-points): 29 s on 4 vCPUs (AMD EPYC).", "Together these used 11 vCPU-minutes."]}}